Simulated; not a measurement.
{"title": "A matched pair for the selective deposition of Co: CCTBA, with aniline as the inhibitor, on TiN(100) and on Si₃N₄", "precursor": "CCTBA [dicobalt hexacarbonyl tert-butylacetylene]", "inhibitor": "aniline", "co-reactant": "H₂ [hydrogen]", "series": ["Selective deposition: each precursor, after aniline, on two surfaces. The first is bare TiN(100), and the second is amorphous Si₃N₄ with 4.3 NH₂ and 4.3 NH per nm²"], "method": "Plane-wave PAW DFT, on periodic slabs. Learned potentials quenched any glass and proposed the poses and paths, and r²SCAN+rVV10 refined the lowest, so it gives the structures, bond lengths and charges. The other functionals' energies are single points on those structures, with hybrids only where the slab has a gap. A lower pose or path may exist, and only a few sorts of first reaction were searched. On a layer those were up to three sorts at what is left of the surface, and one attack on the inhibitor.", "known_errors": "Such calculations failed our test of whether they predict a measured selectivity. A kinetic rule, which we fixed beforehand, turned their energies into a call of growth on one surface, on the other, or with no selectivity. It was right for 22 of 50 published cases (44%), where always saying “no selectivity” is right for 25. Of the 25 selective cases it got 6 and had 3 backwards, and it called 9 of the other 25 selective. Where all the functionals agreed it was right for 19 of 38. On 24 further cases it got 11, as does that same guess. This tests the slabs, the energies and that rule together, and says nothing of any one energy's accuracy. The simpler comparisons of rates that are given here weren't tested themselves, and neither they nor the methods' agreement should be read as a forecast of whether or where a film grows. Each surface is one small, ideal patch, which is taken to stay as it is. A rate is that of the most reactive site that was found, however scarce, so a face with few such sites can seem as reactive as one with many. Steps, grain boundaries, dirt, later reactions, the precursor's decomposition in the gas and the growth of nuclei are left out, so a ratio of first steps' rates isn't a film's selectivity. This method's transition states missed our check against measurements: r²SCAN+rVV10 put 18 of 19, mostly of small molecules on silicon and metals, lower against the gas than experiments do, and was off by 0.38 eV on average (76% of their mean size, or 3.7 decades in a rate at 250 °C), and rev-vdW-DF2 by 0.30 eV (59%). A second check judged r²SCAN+rVV10's mean errors by pass marks that we fixed beforehand. Its measurements are mostly of small molecules, and its desorptions mostly of weakly bound ones, near 200 K. The 55 free-energy barriers to desorption from metals were 22% off, mostly too high, which passes, but is no better than guessing one value for all (rev-vdW-DF2 was 30% off, mostly too low, and misses). Without Au and Ag r²SCAN+rVV10's error is 32%, which would miss. The 31 on bare oxides and graphite were 18% off, which passes (rev-vdW-DF2 was 29% off, and misses). The 20 prefactors of desorption were 1.5 decades off, mostly too high, which only just passes, but is no better than guessing one value for all. The 16 free-energy barriers to a first reaction on metals were 26% off, mostly too low, which misses (rev-vdW-DF2 was 26% off, mostly too low, and misses). The 14 free-energy barriers to a layer's decomposition on metals were 51% off, mostly too high, which misses, and is no better than guessing one value for all (rev-vdW-DF2 was 50% off, and misses). The worst was four times too high, in a perfect layer that left its fragments no free site, and 3 more layers gave no value. The 10 chances that a precursor reacts at a collision were 4.2 decades off, too high in 8, which misses, and is no better than guessing one value for all (rev-vdW-DF2 was 4.0 decades off, too high in 8, and misses). About half of those references are our estimates from the dose that saturates a face, whereas the calculation is for its best site. The 12 chances that H₂ or CH₄ reacts at a collision with a metal were 1.6 decades off, too high in 12, which passes (rev-vdW-DF2 was 1.0 decades off, too high in 10, and passes). The 43 full layers' densities were 27% off, which misses. On metals the outcome was right for 42 of 43 molecules that react on heating, and 18 of 27 that leave whole, which misses. Another 5 of its slowest cases hadn't ended. No rate was checked for a precursor of Mo, Ru or Hf, on a native oxide, or for any precursor on a layer. The Si₃N₄ slab isn't in its lowest form. The values here count from the slab as it was prepared, unless they say otherwise.", "definitions": "Energies are electronic ones, in eV, with no zero-point term. A binding energy, a top and a reaction energy count from the surface and the molecule apart, and are negative where they lie lower. A reaction's top is its highest saddle, or what stands in for one, and its products may lie higher still. Its barrier is that top above the whole molecule's bound state, as it's given. No barrier was searched between that state and the gas or a path's start, so the desorption barrier is taken as the binding's size. A reaction's values are those of the site where its path was followed, and its product may lie lower at another. A table of the fastest reaction's rates takes each method's own fastest at each temperature. But on a layer each reaction's way in from the gas was followed too, and gives the top where it's the harder step. A layer's loss counts from the intact layer, with any co-reactant apart. It's that of one of the better-held molecules, so a weaker one may go sooner, and the last ones later. A method that has no value for it is given r²SCAN+rVV10's in the fates. Those and the uptakes are a freshly dosed layer's, before any co-reactant. A star marks what is bound to the surface, and ·H a molecule or ligand that has taken up a hydrogen.", "rates": {"about": "Rates are by transition-state theory, from each named method's energies on r²SCAN+rVV10's structures, with a value for each temperature. The spread is the range of the methods' logarithms. rev-vdW-DF2 and optB88-vdW are close kin, so their agreement shows little. Gases are ideal, with their translation, rigid rotation, symmetry number and spin. Calculated vibrations are r²SCAN+rVV10's harmonic ones, of the whole molecule and of the surface's light atoms that it engages. A small imaginary one counts as real, and any under 50 cm⁻¹ is raised to that. Estimated vibrations come from a rule of ours, which turns a gas's rigid motions into soft vibrations and is fitted to calculated ones, so their prefactors are only typical ones. On 919 calculated states, most of them outside that fit, it misses the free energy's thermal part by 12% on average (about 13-fold in a rate at 280 °C), and by far more with bulky ligands, so it's shifted to match a like calculated state where there is one. For a bulky precursor that is bonded or reacting on an insulator's layer, that shift instead comes from fits of ours to how tightly its structure is held, made on about 4,000 calculated states. With each face left out in turn, they miss those states' thermal part by 5% on average (about threefold in a rate at 250 °C). They're less sure in the most crowded states, and at a top that is no saddle. On a conductor's layer the same fits are used, and are less sure, since they were made on insulators. They're corrected there by half of their mean miss on the clean face, for that precursor or else for others. Every site is taken to cover 0.2 nm², to match the calculated one, to ignore its neighbours and to trap each molecule that strikes it while it's empty. Desorption follows from that by detailed balance. “At once” marks a constant over kT/h, about 10¹³ s⁻¹, where this theory fails and no spread is given. A reaction's rate is how fast an unreacted site is converted for good, if that were its only reaction. A product can fall back until its by-product leaves, or until a further step uses it up, which is assumed to take a second. Only the time that a site spends unreacted is counted, so a rate can exceed that step's. A layer's group that leaves as a molecule counts as lost only once it's in the gas. An H atom that splits off an arriving molecule on a metal is assumed not to return. The rate includes the wait for a molecule, so it can't exceed the collisions, and methods that all reach that limit may still differ on the barrier. Tunnelling, other conformers and a weakly bound molecule's free gliding are left out, so the spread isn't the whole error. These are single steps on an ideal face, and not rates of growth.", "celsius": [150, 250, 350], "pressures_Pa": {"precursor": 10, "inhibitor": 100, "co-reactant": 100}}, "surfaces": {"TiN(100)": {"is": "bare TiN(100)", "work_function_eV": {"r²SCAN+rVV10": 2.79}}, "Si₃N₄": {"is": "amorphous Si₃N₄ with 4.3 NH₂ and 4.3 NH per nm²", "note": "This is one patch of 1.2 nm² of one glass, whose sites differ from each other and from other patches'. Its top has tetrahedra that share an edge, which may be unusually reactive.", "slab's_band_edges_from_the_vacuum_eV": {"r²SCAN+rVV10": {"highest_filled": -4.53, "lowest_empty": -0.76}, "HSE06-D3(BJ)": {"highest_filled": -5.15, "lowest_empty": -0.75}}}}, "precursor_on_the_clean_surfaces": {"Si₃N₄": {"cell": "1.16 nm², 105 atoms before the gas, 1×1 k-points and 540 eV", "doubts": ["Some of these results are doubtful; see the notes after them."], "whole_molecule": {"held_by": "1 hydrogen bond between its O and the face's H", "shortest_distances_Å": {"its O to the face's H": 2.3}, "bader_charge_of_the_bound_molecule_e": -0.04, "binding_energy_eV": {"r²SCAN+rVV10": -0.97, "rev-vdW-DF2": -0.82, "optB88-vdW": -1.14, "HSE06-D3(BJ)": -1.06, "ωB97M-V": -1.01, "spread": "0.32 eV (33%)"}, "vibrations": "calculated", "desorption": {"log10_prefactor_per_second_at_250_C": 18.8, "log10_rate_constant_per_second": {"r²SCAN+rVV10": [8.4, 10.4, 11.7], "rev-vdW-DF2": [10.2, 11.9, 13.0], "optB88-vdW": [6.4, 8.8, 10.4], "HSE06-D3(BJ)": [7.3, 9.5, 11.0], "ωB97M-V": [7.9, 10.0, 11.4], "spread": [3.8, 2.6]}}}, "fastest_reaction_by_r²SCAN+rVV10_at_250_C": {"equation": "CCTBA → Co₂(CO)₅(C₆H₁₀)* + CO", "sort": "loss of its CO to the gas", "lengths_at_its_top_Å": {"Co–C, parting": 2.81, "Co–N, forming": 3.04}, "reaction_energy_with_the_by_product_in_the_gas_eV": {"r²SCAN+rVV10": 0.1, "rev-vdW-DF2": 0.17, "optB88-vdW": -0.15, "HSE06-D3(BJ)": -0.06, "ωB97M-V": -0.13, "spread": "0.32 eV (320%)"}, "desorption_barrier_of_the_by_product_eV": {"r²SCAN+rVV10": 0.25, "rev-vdW-DF2": 0.22, "optB88-vdW": 0.31, "HSE06-D3(BJ)": 0.27, "ωB97M-V": 0.25, "spread": "0.09 eV (36%)"}, "vibrations": "calculated", "log10_prefactor_per_second_at_250_C": 14.6}, "other_reactions": [{"equation": "N–H* + CCTBA → N–Co₂(CO)₆(C₆H₁₀·H)*, with further changes of bonds", "notes_on_the_results": {"doubts": ["Bonds other than its own changed too, and the energies include that.", "A path with a saddle 0.12 eV lower was passed over, for its poorer product or its other stages."]}}], "notes_on_the_results": {"doubts": ["The search for poses also met a reacted state at about -1.3 eV in r²SCAN+rVV10, below the bound molecule and every product on the surface that is given. No path to it is given, so the molecule may be held more firmly than these values and rates suggest."]}}}, "inhibitor_on_the_clean_surfaces": {"TiN(100)": {"cell": "1.16 nm², 104 atoms before the gas, 3×3 k-points and 510 eV", "whole_molecule": {"held_by": "1 bond between its N and the face's Ti", "shortest_distances_Å": {"its N to the face's Ti": 2.37}, "bader_charge_of_the_bound_molecule_e": -0.05, "binding_energy_eV": {"r²SCAN+rVV10": -1.35, "rev-vdW-DF2": -1.16, "optB88-vdW": -1.31, "spread": "0.19 eV (14%)"}, "vibrations": "calculated", "desorption": {"log10_prefactor_per_second_at_250_C": 17.6, "log10_rate_constant_per_second": {"r²SCAN+rVV10": [2.8, 5.7, 7.6], "rev-vdW-DF2": [5.0, 7.5, 9.1], "optB88-vdW": [3.2, 6.0, 7.9], "spread": [2.2, 1.8, 1.5]}}}, "fastest_reaction_by_r²SCAN+rVV10_at_250_C": {"equation": "aniline → NHPh* + H*, by N–H scission, with the H going to the face's N", "doubts": ["Some of these results are doubtful; see the notes after them."], "sort": "scission of its N–H bond at the face's N", "lengths_at_its_top_Å": {"N–H, parting": 1.37, "H–N, forming": 1.25}, "bader_charge_of_the_gas's_atoms_at_its_end_e": -0.31, "vibrations": "calculated and estimated", "log10_prefactor_per_second_at_250_C": 12.7, "notes_on_the_results": {"doubts": ["By r²SCAN+rVV10 at 250 °C its H could return within a second, so its rate holds only if that H is carried off."]}}, "other_reactions": [{"equation": "aniline → C₆H₆N* + H*, by C–H scission, on the face's metal atoms", "doubts": ["Some of these results are doubtful; see the notes after them."], "notes_on_the_results": {"doubts": ["Its reaction energy is that of a lower form of the product, to which no way was calculated."]}}, {"equation": "aniline → C₆H₆N* + H*, by C–H scission, with the H going to the face's N", "notes_on_the_results": {"doubts": ["At 250 °C its product mostly falls back."]}}]}, "Si₃N₄": {"cell": "1.16 nm², 105 atoms before the gas, 1×1 k-points and 510 eV", "whole_molecule": {"held_by": "1 hydrogen bond between its H and the face's N", "shortest_distances_Å": {"its H to the face's N": 2.11}, "bader_charge_of_the_bound_molecule_e": -0.02, "binding_energy_eV": {"r²SCAN+rVV10": -0.89, "rev-vdW-DF2": -0.82, "optB88-vdW": -0.97, "HSE06-D3(BJ)": -0.98, "ωB97M-V": -0.91, "spread": "0.16 eV (18%)"}, "vibrations": "calculated", "desorption": {"log10_prefactor_per_second_at_250_C": 17.1, "log10_rate_constant_per_second": {"r²SCAN+rVV10": [7.8, 9.6, 10.8], "rev-vdW-DF2": [8.7, 10.3, 11.4], "optB88-vdW": [6.8, 8.8, 10.1], "HSE06-D3(BJ)": [6.8, 8.8, 10.1], "ωB97M-V": [7.6, 9.4, 10.7], "spread": [1.9, 1.5, 1.3]}}}, "fastest_reaction_by_r²SCAN+rVV10_at_250_C": {"equation": "aniline → NHPh* + H*, by N–H scission, opening one of the face's Si–N bonds", "sort": "scission of its N–H bond", "lengths_at_its_top_Å": {"N–H, parting": 1.36, "N–Si, parting": 1.89, "H–N, forming": 1.26, "N–Si, forming": 2.05}, "bader_charge_of_the_gas's_atoms_at_its_end_e": -0.46, "vibrations": "calculated", "log10_prefactor_per_second_at_250_C": 11.9}, "other_reactions": [{"equation": "NH₂* + aniline → NHPh* + NH₃", "r²SCAN+rVV10": {"reaction_energy_with_the_by_product_in_the_gas_eV": -0.27}}]}}, "inhibitor_layers": {"TiN(100)": {"form": "a layer of C₆H₆N from aniline, held by N–Ti bonds (aniline → C₆H₆N* + ½ H₂)", "doubts": ["Some of these results are doubtful; see the notes after them."], "molecules_in_the_cell": 8, "height_Å": 6.5, "bonds_to_the_face": {"N–Ti": {"for_each_molecule": 1.0, "mean_Å": 1.97}}, "share_of_the_face_hidden_from_above": 0.92, "widest_opening_from_above_Å": 0.9, "widest_opening_with_one_missing_Å": 2.0, "energy_of_adding_the_first_eV": {"r²SCAN+rVV10": -1.27, "rev-vdW-DF2": -0.99, "optB88-vdW": -1.19, "spread": "0.28 eV (22%)"}, "loss_by_H₂": {"equation": "C₆H₆N* + H₂ → aniline + H*", "note": "In r²SCAN+rVV10 its top is crossed far faster than this, and the rate is set by the escape of what leaves.", "reaction_energy_with_the_by_product_adsorbed_eV": {"r²SCAN+rVV10": -0.02, "rev-vdW-DF2": 0.06, "optB88-vdW": 0.09, "spread": "0.11 eV"}, "reaction_energy_with_the_by_product_in_the_gas_eV": {"r²SCAN+rVV10": 1.66, "rev-vdW-DF2": 1.6, "optB88-vdW": 1.86, "spread": "0.26 eV (16%)"}, "vibrations": "calculated", "log10_rate_per_molecule_per_second": {"r²SCAN+rVV10": [-11.3, -7.4, -4.8], "rev-vdW-DF2": [-10.7, -6.9], "optB88-vdW": [-13.8, -9.4, -6.5]}}, "notes_on_the_results": {"doubts": ["The program warned of the cell with 4 molecules (density in vacuum).", "The program warned of the cell with 5 molecules (density in vacuum).", "The program warned of the cell with 6 molecules (density in vacuum).", "The program warned of the cell with 7 molecules (density in vacuum).", "The program warned of the cell with 8 molecules (density in vacuum).", "The program warned of the cell with 9 molecules (density in vacuum).", "The program warned of the layer with a hole (density in vacuum)."]}}, "Si₃N₄": {"no_layer": "No layer was built, since by r²SCAN+rVV10 the whole molecule leaves within a second even at 100 °C, and no reaction that was found would leave a lasting product within an hour at 1 kPa and up to 400 °C."}}, "precursor_on_a_full_layer": {"TiN(100)": {"cell": "1.78 nm², with 264 atoms in the slab and its layer, 2×2 k-points and a cutoff of 540 eV", "not_searched": ["The clean face's reaction CCTBA → C₁₂H₉Co₂O₆* + H*, by C–H scission, with the H going to the face's N wasn't searched here."], "whole_molecule": {"held_by": "no bond or hydrogen bond, going by distances", "shortest_distances_Å": {"its H to an inhibitor's H": 2.29}, "height_of_its_Co_above_the_undisturbed_layer's_highest_heavy_atom_Å": 3.8, "bader_charge_of_the_bound_molecule_e": -0.02, "binding_energy_eV": {"r²SCAN+rVV10": -0.63, "rev-vdW-DF2": -0.54, "optB88-vdW": -0.81, "spread": "0.27 eV (43%)"}, "vibrations": "estimated", "desorption": {"log10_rate_constant_per_second": {"r²SCAN+rVV10": [12.8, "at once", "at once"], "rev-vdW-DF2": ["at once", "at once", "at once"], "optB88-vdW": [10.5, 12.2, "at once"]}}}}}, "precursor_on_a_layer_with_one_molecule_missing": {"TiN(100)": {"cell": "1.78 nm², with 251 atoms in the slab and its layer, 2×2 k-points and a cutoff of 540 eV", "not_searched": ["The clean face's reaction CCTBA → C₁₂H₉Co₂O₆* + H*, by C–H scission, with the H going to the face's N wasn't searched here."], "whole_molecule": {"held_by": "no bond or hydrogen bond, going by distances", "shortest_distances_Å": {"its H to an inhibitor's H": 2.24}, "height_of_its_Co_above_the_undisturbed_layer's_highest_heavy_atom_Å": 2.5, "bader_charge_of_the_bound_molecule_e": -0.03, "binding_energy_eV": {"r²SCAN+rVV10": -0.86, "rev-vdW-DF2": -0.72, "optB88-vdW": -1.08, "spread": "0.36 eV (42%)"}, "vibrations": "estimated", "desorption": {"log10_prefactor_per_second_at_250_C": 18.9, "log10_rate_constant_per_second": {"r²SCAN+rVV10": [10.0, 11.7, 12.8], "rev-vdW-DF2": [11.7, "at once", "at once"], "optB88-vdW": [7.4, 9.6, 11.1], "spread": [4.3, null, null]}}}, "fastest_reaction_by_r²SCAN+rVV10_at_250_C": {"equation": "CCTBA → Co₂(CO)₅(C₆H₁₀)* + CO*", "doubts": ["Some of these results are doubtful; see the notes after them."], "sort": "scission of its Co–CO bond", "lengths_at_its_top_Å": {"Co–C, parting": 2.7}, "reaction_energy_eV": {"r²SCAN+rVV10": 0.46, "rev-vdW-DF2": 0.98, "optB88-vdW": 0.34, "spread": "0.64 eV (139%)"}, "vibrations": "estimated", "log10_prefactor_per_second_at_250_C": 9.1, "notes_on_the_results": {"doubts": ["By r²SCAN+rVV10 at 250 °C its product mostly falls back, so its rate rests on the assumed further step, and would be higher if that is quicker, as when its parts move apart on the metal or one of them desorbs."]}}}}, "run_times": {"about": "Measured hours of all the calculations that this pair draws on, most of which other records share. A card is a GPU.", "programs": ["dft", "dft", "PET-MAD-S 1.6.0", "simple-dftd3 1.7"], "r²SCAN+rVV10": {"core_hours": 2099.59}, "rev-vdW-DF2": {"core_hours": 259.26}, "optB88-vdW": {"core_hours": 221.73}, "HSE06-D3(BJ)": {"core_hours": 61.32, "card_hours": 0.05}, "ωB97M-V": {"core_hours": 200.28, "card_hours": 0.09}, "searches, and other runs": {"core_hours": 735.59, "card_hours": 0.27}}}